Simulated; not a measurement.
{"formula": "La2O2S", "space_group": "P-3m1", "property": "relaxed structure and ground state", "method": {"name": "rVV10", "program": "VASP 6.6.1", "in_general": "The crystal is relaxed with density functional theory in VASP, a plane-wave PAW code, using rVV10, a nonlocal van der Waals functional, with spin. DFT starts from a learned potential's guess (PET-MAD or PET-OMat) where that lies near the starting structure, and from the starting structure too where the guess goes far. A few collinear magnetic orders are tried wherever a moment survives, and the relaxation keeps the starting symmetry unless such an order lowers it. All this is at 0 K, for perfectly ordered crystals, without zero-point energy, spin–orbit coupling or a Hubbard U. VASP gives the energies, forces and stresses, and our own optimiser moves the atoms and the cell, with the stress corrected for the finite cutoff."}, "structure": {"cell": {"a": 4.084, "c": 6.998}, "sites": [["La", "2d", "1/3", "2/3", 0.2795], ["O", "2d", "1/3", "2/3", 0.6288], ["S", "1a", 0, 0, 0]], "relaxed_in": "rVV10", "starting_structure": "a measured one from the Crystallography Open Database", "before_relaxation": {"space_group": "P-3m1", "cell": {"a": 4.049, "c": 6.939}, "sites": [["La", "2d", "1/3", "2/3", 0.2793], ["O", "2d", "1/3", "2/3", 0.6287], ["S", "1a", 0, 0, 0]]}}, "values": {"volume_Å3_per_atom": 20.22, "density_g_per_cm3": 5.62, "formation_energy_eV_per_atom": -3.341, "band_gap_eV": 2.92, "least_direct_gap_eV": 3.02, "magnetic_order": "none"}, "measured": ["Measured at an unlisted temperature: a = 4.049 Å and c = 6.939 Å (Morosin, Acta Crystallographica B 29, 2647, 1973; COD 2106402). The relaxed volume is 2.6% larger. In the measured cell, the relaxed fractional coordinates put every atom within 0.01 Å of its measured place."], "notes_on_the_results": {"notes": ["Relaxed La₂O₂S: space group P-3m1, 5 atoms in the primitive cell, 20.22 Å³ per atom, 5.62 g/cm³", "Neighbours: La has 4 O at 2.44 Å and 3 S at 3.06 Å. O has 4 La at 2.44 Å. S has 6 La at 3.06 Å. The shortest La–La distance is 3.88 Å.", "Formation energy: −3.341 eV per atom, from double hcp La (space group P6_3/mmc), O₂ molecules and orthorhombic S₈ (space group Fddd).", "Magnetism: no moments survive from a start with parallel spins.", "Band gap (rVV10): 2.92 eV, indirect, from A to Γ. The least direct gap is 3.02 eV, at Γ."]}, "run_times": {"this_calculation": ["VASP, rVV10 single point, 2 runs (5 atoms): 38 s (75 k-points, spin-polarised, light settings) and 44 s (243 k-points) on 16 vCPUs.", "The learned potential PET-OMat, finite-difference Hessian to precondition DFT's relaxation (5 atoms): 9 s on 4 vCPUs (Intel Xeon).", "VASP, rVV10 relaxation (5 atoms, 75 k-points, 3 steps): 67 s on 16 vCPUs (AMD EPYC).", "VASP, rVV10 single point with band energies (5 atoms, 144 k-points, bands at 105 k-points): 68 s on 16 vCPUs (AMD EPYC).", "Together these used 58 vCPU-minutes."]}}